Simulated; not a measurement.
{"formula": "SrPdIrO6", "space_group": "P-31c", "property": "electric field gradients and quadrupole couplings", "method": {"name": "r²SCAN", "program": "dft", "known_error": "These runs use the DFT code's usual PAW data, as the ground state did."}, "notes": ["The gradients are for atoms at rest. Vzz is the tensor's principal value of largest size. A coupling is the size of eQVzz/h, for the isotope's tabulated quadrupole moment Q (Stone, IAEA, INDC(NDS)-0833, 2021).", "Spin–orbit coupling is left out, which can move the gradients at and beside Ir. In our tests it moved some heavy elements' by next to nothing, and Bi's in Bi₂Se₃ by over half.", "The gradients are those of the magnetic state, whose order, uneven filling of the orbitals or slight distortion can give a site a gradient or an asymmetry that the structure's symmetry forbids. Where it makes a site's atoms differ, the largest is given. An NQR line leaves out the hyperfine field of that order, which would split it.", "The gradient at Ir depends on how its open d shell is filled, which spin–orbit coupling, left out here, can change. In our tests on four salts of Fe with nearly degenerate d orbitals, the splittings were mostly 1.6 to 3 times too large.", "The remaining notes are on the crystal's structure and ground state.", "The magnetic orders were compared without spin–orbit coupling, which is strong on Ir, and can change which is lowest.", "r²SCAN can choose the wrong magnetic order, or give one to a crystal that really has none."], "caution": "Some of these results are doubtful; see the notes after them.", "structure": {"cell": {"a": 5.199, "c": 10.728}, "sites": [["Sr", "2b", 0, 0, 0], ["Pd", "2c", "1/3", "2/3", 0.25], ["Ir", "2d", "2/3", "1/3", 0.25], ["O", "12i", 0.0093, 0.3746, 0.6504]], "relaxed_in": "r²SCAN", "starting_structure": "a calculated one from the Alexandria database"}, "values": {"sites": {"Sr": {"Vzz_1e21_V_per_m2": -5.22, "asymmetry": 0.0, "isotope": "87Sr", "quadrupole_coupling_size_MHz": 38.5, "highest_NQR_line_MHz": 6.42}, "Pd": {"Vzz_1e21_V_per_m2": null}, "Ir": {"Vzz_1e21_V_per_m2": 9.98, "asymmetry": 0.0, "Vzz_axis": "along c", "isotope": "191Ir", "quadrupole_coupling_size_MHz": 197, "highest_NQR_line_MHz": 98.4}, "O": {"Vzz_1e21_V_per_m2": -8.33, "asymmetry": 0.8, "isotope": "17O", "quadrupole_coupling_size_MHz": 5.15, "highest_NQR_line_MHz": 1.41}}}, "ground_state": {"method": "r²SCAN", "program": "dft", "energy_above_hull_meV_per_atom": 0, "magnetic_order": "antiferromagnetic"}, "notes_on_the_results": {"notes": ["In 10²¹ V/m², Vzz comes out as −0.46 (asymmetry 0.00) at Pd. That isn't given as a value, since it's what is left of large parts that cancel, on which our codes have disagreed.", "By Löwdin's projections in the DFT code, Ir's d orbitals hold 6.57 electrons, and dxy + dx²−y² − (dxz + dyz)/2 − dz² is +0.01, with z along the axis of Vzz. These counts move charge from anions to cations, so they compare only between sites with like neighbours, and to about 0.03 electron. A positive imbalance makes Vzz more positive, but uneven p orbitals, which aren't counted, often outweigh it.", "The gradient at Ir is less sure than the known error says.", "Where the asymmetry is near 1, Vzz's sign and axis say little.", "The remaining notes are on the crystal's structure and ground state.", "Without a U, the gap in r²SCAN of a compound with moments on an open d shell can be several times too narrow."]}, "run_times": {"this_property": ["r²SCAN single point with electric field gradients (18 atoms, 196 k-points, spin-polarised): 2.5 min on 4 vCPUs (Intel Xeon).", "r²SCAN single point (18 atoms, 196 k-points, spin-polarised): 25 s on 16 vCPUs (AMD EPYC).", "Together these used 17 vCPU-minutes."]}}